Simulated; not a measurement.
{"formula": "Mg2ZrS4", "space_group": "P4_122", "property": "Bader charges", "method": {"name": "r²SCAN, with Bader's analysis of the density", "program": "our DFT code", "known_error": "In our tests on over 100 crystals, our DFT code's and VASP's mean charges of an element differed by 0.01 e in the median, and by about 0.3 e at most, in perchlorates, where our DFT code's match a calculation with all the electrons."}, "notes": ["Sites are numbered by element in the order of the structure's list, and are given only where an element's atoms differ by 0.05 e or more.", "A Bader charge is not an oxidation state: in a salt it's usually smaller, and in an alloy it also counts how the atoms share the space.", "Our own script averages the atoms' charges, and gives any maximum of the density on a bond between two like atoms of a non-metal or metalloid to those atoms.", "The remaining notes are on the crystal's structure and ground state.", "The gap in r²SCAN is typically 20 to 30% too narrow, by our tests."], "values": {"mean_charges_e": {"Mg": 1.7, "Zr": 2.26, "S": -1.41}, "charges_of_unlike_sites_e": {"S1": -1.45, "S2": -1.38}, "mean_basin_volumes_Å3": {"Mg": 6.1, "Zr": 12.4, "S": 31.8}}, "structure": {"cell": {"a": 7.562, "c": 10.611}, "sites": [["Mg", "4a", 0, 0.2461, 0], ["Mg", "4c", 0.2494, 0.2494, 0.375], ["Zr", "4b", 0.5, 0.2359, 0], ["S", "8d", 0.0158, 0.2516, 0.7555], ["S", "8d", 0.2552, 0.4844, 0.9919]], "relaxed_in": "r²SCAN", "starting_structure": "a calculated one from the Alexandria database"}, "ground_state": {"method": "r²SCAN", "program": "our DFT code", "energy_above_hull_meV_per_atom": 22, "magnetic_order": "none"}, "run_times": {"this_property": ["Our DFT code, r²SCAN single point with Bader charges (28 atoms, 64 k-points): 46 s on 4 vCPUs (AMD EPYC)."]}}